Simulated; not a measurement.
{"formula": "TiCuSn", "space_group": "P6_3mc", "property": "surface energy and work function", "of": {"face": "(1 0 -1 2)", "terminations": ["half a plane of Cu, with Sn at 0.27 Å and 2 Ti at 0.63 Å beneath it as cut", "half a plane of Cu, with Sn at 1.32 Å beneath it as cut"]}, "method": {"name": "r²SCAN on a slab", "program": "dft"}, "notes": ["Those differ slightly, which adds to the error of any difference between the runs, and can by itself fail a check.", "The cut leaves half of one plane on each side, and a face that ends in a whole plane can have very different values.", "The cut breaks 16.5 Ti–Cu (2.80 to 3.11 Å), 14.1 Ti–Sn (2.93 to 2.97 Å), 9.4 Cu–Sn (2.54 to 2.71 Å) and 4.7 Ti–Ti (3.05 Å) bonds per nm², for the two new faces together.", "The slab's two sides differ, so its energy and stress are their means, and any pair of numbers is in the order of the terminations.", "The slab is bare and stoichiometric. A learned potential (PET-OMat) chose its cut and starting positions, from which r²SCAN relaxed it, with its middle held.", "The values leave out spin–orbit coupling."], "caution": "Some of these results are doubtful; see the notes after them.", "structure": {"cell": {"a": 4.367, "c": 6.098}, "sites": [["Ti", "2a", 0, 0, 0], ["Cu", "2b", "1/3", "2/3", 0.2008], ["Sn", "2b", "1/3", "2/3", 0.7568]], "relaxed_in": "r²SCAN", "starting_structure": "a calculated one from the Materials Project", "slab": {"atoms": 72, "thickness_A": 14.2, "surface_cell": {"a": 4.37, "b": 19.43, "gamma": 90.0}}}, "values": {"mean_surface_energy_J_per_m2": null, "work_function_eV": null}, "ground_state": {"method": "r²SCAN", "program": "dft", "energy_above_hull_meV_per_atom": 8, "magnetic_order": "antiferromagnetic", "kind_of_order_is_decided_in_this_method": false}, "notes_on_the_results": {"notes": ["The slab, or the cell that it's set against, may not have kept the crystal's state of spins and orbitals. So its figures are unreliable, and none is given as a value.", "The remaining notes are on the crystal's structure and ground state.", "The magnetic order is undecided, since the lowest states are too close to rank with confidence. Only some starts reach its moments, and DFT often gives such a metal moments that the real one lacks, so this one's may not be real."], "on_the_method": {"known_error": "None applies, since it gives no value."}}, "run_times": {"this_property": ["The learned potential PET-OMat, first guess at the structure, which DFT may not use (12 atoms): 14 s on 4 vCPUs (AMD EPYC).", "The learned potential PET-OMat, screening and relaxations of candidate slabs, 3 runs (at most 96 atoms): from 47 s (1 face) to 3.2 min (13 faces) on 16 vCPUs, summing to 5.5 min.", "r²SCAN relaxation in a fixed cell, 3 runs (spin-polarised, cell with vacuum): from 2.2 min (24 atoms, 45 k-points, 4 steps) to 4.2 min (36 atoms, 36 k-points, 5 steps) on 16 vCPUs (AMD EPYC), summing to 8.9 min.", "r²SCAN single point, 4 runs (spin-polarised): from 73 s (12 atoms, 1,144 k-points) to 5.6 min (36 atoms, 78 k-points, cell with vacuum) on 16 vCPUs (AMD EPYC), summing to 11 min.", "r²SCAN relaxation in a fixed cell, 2 runs (spin-polarised, cell with vacuum): 2.0 h (48 atoms, 30 k-points, 6 steps) and 7.2 h (72 atoms, 18 k-points, 5 steps) on 16 vCPUs (AMD EPYC).", "r²SCAN single point, 4 runs (spin-polarised): from 96 s (24 atoms, 567 k-points) to 9.1 min (72 atoms, 39 k-points, cell with vacuum) on 16 vCPUs (AMD EPYC), summing to 18 min.", "r²SCAN single point (24 atoms, 104 k-points, spin-polarised, cell with vacuum): 7.2 min on 16 vCPUs (AMD EPYC).", "Together these used 160 vCPU-hours.", "These runs were for 5 cuts of its faces together."]}}